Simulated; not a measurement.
{"formula": "Bi2Te3", "space_group": "R-3m", "property": "the elastic constants, and the bulk, shear and Young's moduli", "method": {"name": "small strains, starting from the crystal as relaxed in revPBE", "program": "our DFT code", "run_in": "revPBE", "as_run": ["Our DFT code strained the relaxed crystal, in revPBE."], "by_quantity": ["elastic constant C₁₁, elastic constant C₁₂, elastic constant C₁₃, elastic constant C₃₃, elastic constant C₄₄, elastic constant C₆₆: revPBE; from a calculation that gave no moduli"], "in_general": "The cell is strained slightly along each independent direction, its atoms are relaxed, and the elastic constants are read from the stresses, in the ground state's own method and magnetic order. The moduli are Hill's means for a dense polycrystal at 0 K. They say how a perfect crystal gives at first, and nothing of when it yields or breaks. Our DFT code, VASP or ABINIT gives the forces and stresses, and our own scripts fit the constants to them. Outside our DFT code they also relax the atoms, and they correct VASP's stress for its cutoff."}, "notes": ["Our DFT code strained the relaxed crystal, in revPBE."], "caution": "Some of these results are doubtful; see the notes after them.", "values": {"bulk_modulus_in_GPa": null, "shear_modulus_in_GPa": null, "Young's_modulus_in_GPa": null}, "structure": {"cell": {"a": 4.472, "c": 42.7}, "sites": [["Bi", "6c", 0, 0, 0.382], ["Te", "3a", 0, 0, 0], ["Te", "6c", 0, 0, 0.2446]], "relaxed_in": "revPBE", "starting_structure": "a measured one from the Crystallography Open Database"}, "notes_on_the_results": {"notes": ["Elastic constants in GPa (atoms relaxed under strains of about 1%, x along a and y in the plane of a and b): C₁₁ = 36.5, C₁₂ = 8.3, C₁₃ = −0.1, C₃₃ = 0.1, C₄₄ = 0.0, C₁₄ = −0.1.", "Hill's mean would give a bulk modulus of 5.0 GPa and a shear modulus of 3.6 GPa. Those may be far off, and don't count as results, since the strain ε₃ costs too little to tell whether the crystal is mechanically stable."], "on_the_method": {"caveats": ["Its layers, chains or molecules are all but unbound in this functional, so its volume probably depends on where the relaxation stopped."]}}, "run_times": {"this_calculation": ["Our DFT code, revPBE relaxation in a fixed cell for the elastic constants, 4 runs (5 atoms, 256 k-points): from 14 s to 19 s (both of those: 4 steps) on 16 vCPUs (Intel Xeon), summing to 67 s.", "Our DFT code, revPBE relaxation in a fixed cell for the elastic constants (5 atoms, 256 k-points, 1 step): 9 s on 4 vCPUs (Intel Xeon).", "Our DFT code, revPBE single point for the elastic constants (5 atoms, 256 k-points): 5 s on 4 vCPUs (Intel Xeon).", "Together these used 19 vCPU-minutes."]}}